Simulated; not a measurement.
{"formula": "La2Si", "space_group": "Pnma", "property": "electric field gradients and quadrupole couplings", "method": {"name": "r²SCAN", "program": "dft", "known_error": "In our tests on 74 crystals, none a known magnet or with a U, 83 quadrupole couplings lay typically 10% from the measured ones, but small ones can be far off, and in four salts with nearly degenerate d orbitals Fe's Mössbauer splittings were mostly 1.6 to 3 times too large."}, "notes": ["The gradients are for atoms at rest. Vzz is the tensor's principal value of largest size. A coupling is the size of eQVzz/h, for the isotope's tabulated quadrupole moment Q (Stone, IAEA, INDC(NDS)-0833, 2021). A site's number counts its element's sites in the structure's order.", "The gradients are those of the magnetic state, whose order, uneven filling of the orbitals or slight distortion can give a site a gradient or an asymmetry that the structure's symmetry forbids. Where it makes a site's atoms differ, the largest is given. An NQR line leaves out the hyperfine field of that order, which would split it.", "The remaining notes are on the crystal's structure and ground state.", "r²SCAN can give a metal moments that are too large, or that the real one lacks, and can choose the wrong order."], "caution": "Some of these results are doubtful; see the notes after them.", "values": {"sites": {"La1": {"Vzz_1e21_V_per_m2": 4.91, "asymmetry": 0.7, "Vzz_axis": "towards a neighbouring Si", "isotope": "139La", "quadrupole_coupling_size_MHz": 24.5, "highest_NQR_line_MHz": 4.97}, "La2": {"Vzz_1e21_V_per_m2": -11.3, "asymmetry": 0.7, "Vzz_axis": "at 39° to its shortest bond (to Si)", "isotope": "139La", "quadrupole_coupling_size_MHz": 56.3, "highest_NQR_line_MHz": 11.5}, "Si": {"Vzz_1e21_V_per_m2": -1.08, "asymmetry": 0.86}}}, "structure": {"cell": {"a": 8.102, "b": 4.608, "c": 9.732}, "sites": [["La", "4c", 0.0389, 0.25, 0.1644], ["La", "4c", 0.1381, 0.25, 0.5684], ["Si", "4c", 0.2439, 0.25, 0.8723]], "relaxed_in": "r²SCAN", "starting_structure": "a calculated one from the Alexandria database"}, "ground_state": {"method": "r²SCAN", "program": "dft", "energy_above_hull_meV_per_atom": 13, "magnetic_order": "ferromagnetic"}, "notes_on_the_results": {"notes": ["At Si, a coarser mesh of k-points may change the gradient by up to a quarter, or by 0.04 × 10²¹ V/m² where it is small.", "Where the asymmetry is near 1, Vzz's sign and axis say little.", "The remaining notes are on the crystal's structure and ground state.", "Another structure of this formula, one from Alexandria in space group P-62m, lies 7 meV per atom below the crystal."]}, "run_times": {"this_property": ["r²SCAN single point with electric field gradients, 2 runs (12 atoms, spin-polarised): 32 s (270 k-points) and 70 s (540 k-points) on 16 vCPUs (AMD EPYC)."]}}